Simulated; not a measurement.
{"formula": "CaP4O11", "space_group": "Cmce", "property": "effective masses", "method": {"name": "r²SCAN without spin–orbit coupling or phonons, as the bare bands' conductivity masses, averaged over each edge's carriers at 300 K", "program": "The DFT code and BoltzTraP2 26.3.1", "known_error": "We have no test on bands as narrow as its holes', whose masses depend strongly on the functional, and whose real carriers often hop as small polarons, while in our tests the electrons' masses of 12 semiconductors were 8% off HSE06's."}, "notes": ["A carrier's mass is the harmonic mean over directions.", "The distance to the next band is the least at one k-point, among the states within 0.1 eV of the edge.", "A density-of-states mass gives the effective density of states at 300 K, and can lie under the conductivity mass where a band isn't parabolic.", "Values are capped at 50 mₑ. A heavier mass is only rough, and the interpolation's noise can make it far too light.", "Coordinates of k are in the reciprocal axes of the conventional cell.", "The remaining notes are on the crystal's structure and ground state.", "The gap in r²SCAN is typically 20 to 30% too narrow, by our tests."], "values": {"electron_mass_mₑ": 0.6, "electron_masses_by_direction_mₑ": {"along a": 0.56, "along c": 0.59, "along b": 0.64}, "electron_density_of_states_mass_mₑ": 0.59, "effective_density_of_conduction_states_at_300_K_per_cm3": 1.1e+19, "conduction_bottom_at": "Γ", "distance_to_the_next_conduction_band_eV": 0.68, "hole_mass_mₑ": "over 50", "hole_masses_by_direction_mₑ": {"along c": "over 50", "along b": "over 50", "along a": "over 50"}, "hole_density_of_states_mass_mₑ": 26, "effective_density_of_valence_states_at_300_K_per_cm3": 3.4e+21, "valence_top_at": "zone-boundary point k = (0, 0, 0.5)", "distance_to_the_next_valence_band_eV": 0.0}, "structure": {"cell": {"a": 12.715, "b": 12.182, "c": 12.708}, "sites": [["Ca", "8f", 0, 0.2335, 0.0281], ["P", "8d", 0.1792, 0, 0], ["P", "8f", 0, 0.094, 0.2876], ["P", "16g", 0.1736, 0.0619, 0.6622], ["O", "8e", 0.25, 0.3905, 0.25], ["O", "8f", 0, 0.1339, 0.3969], ["O", "8f", 0, 0.1667, 0.1958], ["O", "16g", 0.0979, 0.0096, 0.2697], ["O", "16g", 0.1251, 0.1047, 0.9788], ["O", "16g", 0.1266, 0.1502, 0.601], ["O", "16g", 0.2386, 0.0238, 0.403]], "relaxed_in": "r²SCAN", "starting_structure": "a calculated one from the Materials Project"}, "ground_state": {"method": "r²SCAN", "program": "dft", "energy_above_hull_meV_per_atom": 0, "magnetic_order": "none"}, "notes_on_the_results": {"notes": ["The valence band comes within 0.02 eV of its top at Γ too.", "Holes, whose edge lies at the zone-boundary point k = (0, 0, 0.5): 280 mₑ along c, 430 along b and 430 along a, with a harmonic mean of 360. Their band comes within 0.02 eV of that edge at Γ, where the gap counts as direct. Their density-of-states mass, with all bands and valleys, is 26.5 mₑ. Two bands meet at the edge, to within 5 meV."]}, "run_times": {"this_property": ["r²SCAN single point with band energies, 7 runs (64 atoms, 16 k-points): from 14 s (bands at 1 k-point) to 4.0 min (bands at 320 k-points) on 16 vCPUs, summing to 10 min.", "BoltzTraP2, band interpolation and Boltzmann transport (64 atoms, 15 bands, 239 irreducible k-points): 9 s on 4 vCPUs (AMD EPYC).", "Together these used 2.7 vCPU-hours."]}}